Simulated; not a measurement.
{"formula": "KSc2InS4", "space_group": "P-6m2", "property": "relaxed structure and formation energy", "method": {"name": "r²SCAN", "program": "dft", "known_error": "On compounds other than oxides and halides in our tests, it missed measured formation enthalpies by 0.06 eV per atom and volumes by 1.6% on average. Its competing phases and elements may have used any of our builds. Put on one zero, their energies agreed within 0.13 meV per atom in nine of ten, but about one magnetic run in fifty ended in another state."}, "notes": ["A learned potential took the relaxation's first steps, and DFT finished it. No distortion of lower symmetry was looked for, except any that an order of spins or orbitals brings, so the crystal may be unstable against one.", "The hull is built from a list of measured and predicted phases of these elements, in the same method. Most of those were relaxed by a learned potential and then loosely by DFT, which in a few left the potential's cell as it was.", "In our tests the cohesive energies of 22 transition metals missed by 0.4 eV per atom on average, and a compound carries its elements' errors in proportion.", "A label such as S1 counts that element's sites, in the structure's order.", "The formation energy is relative to bcc K, hcp Sc (ferromagnetic in r²SCAN, unlike the real metal; the moments lower that metal by about 40 meV per Sc atom), tetragonal In and orthorhombic S₈.", "Our list of phases has no other structure of this formula, so none was compared.", "The gap in r²SCAN is typically 20 to 30% too narrow, by our tests."], "structure": {"cell": {"a": 3.782, "c": 14.712}, "sites": [["K", "1a", 0, 0, 0], ["Sc", "2h", "1/3", "2/3", 0.2485], ["In", "1f", "2/3", "1/3", 0.5], ["S", "2g", 0, 0, 0.3454], ["S", "2i", "2/3", "1/3", 0.1524]], "relaxed_in": "r²SCAN", "before_relaxation": {"source": "a calculated one from the Open Quantum Materials Database", "space_group": "P-6m2", "cell": {"a": 3.793, "c": 14.753}, "sites": [["K", "1a", 0, 0, 0], ["Sc", "2h", "1/3", "2/3", 0.2476], ["In", "1f", "2/3", "1/3", 0.5], ["S", "2g", 0, 0, 0.3442], ["S", "2i", "2/3", "1/3", 0.1517]]}}, "values": {"formation_energy_eV_per_atom": -1.767, "energy_above_hull_meV_per_atom": 35, "cohesive_energy_eV_per_atom": 4.66, "band_gap_eV": 1.4, "gap_is_direct": false, "least_direct_gap_eV": 2.15, "density_g_per_cm3": 3.39, "volume_Å3_per_atom": 22.78, "magnetic_order": "none", "dimensions_of_bonding": 3, "is_polar": false, "nearest_neighbours_Å": {"Sc–S": 2.6, "K–S": 3.13, "In–S": 3.15}, "neighbours": {"K": "6 S at 3.13 Å [KS₆ trigonal prism]", "Sc": "6 S (3 at 2.60 and 3 at 2.61 Å) [ScS₆ octahedron, angles 87 to 93°]", "In": "6 S at 3.15 Å [InS₆ trigonal prism]", "S1": "3 Sc at 2.61 Å and 3 In at 3.15 Å", "S2": "3 Sc at 2.60 Å and 3 K at 3.13 Å"}, "shortest_distances_of_other_pairs_Å": {"K–K": 3.78, "Sc–Sc": 3.78, "In–In": 3.78}, "lowest_mixture_of_other_formulas": [{"formula": "KSc3S5", "space_group": "Pnma", "share_of_atoms": 0.6, "formation_energy_eV_per_atom": -2.144, "structure_is_by_analogy": true}, {"formula": "KScS2", "space_group": "R-3m", "share_of_atoms": 0.2, "formation_energy_eV_per_atom": -2.033}, {"formula": "KIn7S8", "space_group": "Pm", "share_of_atoms": 0.133, "formation_energy_eV_per_atom": -0.82, "structure_is_from": "the Materials Project"}, {"formula": "In", "share_of_atoms": 0.067}], "energy_above_that_mixture_meV_per_atom": 35}, "notes_on_the_results": {"notes": ["Through its 6 S, Sc shares edges with 6 Sc and 3 In, and corners with 3 In. Through its 6 S, In shares edges with 6 Sc and 6 In, and corners with 6 Sc. That count leaves out K.", "No moments survive from a start with parallel spins.", "The band gap is indirect, from A to M. The least direct gap lies at A."]}, "run_times": {"relaxation_and_ground_state": ["The learned potential PET-MAD, first guess at the structure, which DFT may not use (8 atoms): 13 s on 4 vCPUs (AMD EPYC).", "r²SCAN single point (8 atoms, 72 k-points, spin-polarised): 13 s on 4 vCPUs (Intel Xeon).", "r²SCAN relaxation, 2 runs (8 atoms): 13 s (72 k-points, 5 steps) and 22 s (300 k-points, 4 steps) on 4 vCPUs (Intel Xeon).", "r²SCAN single point with band energies, 3 runs (8 atoms, 72 k-points): from 11 s (bands at 15 k-points) to 19 s (bands at 57 k-points) on 4 vCPUs (Intel Xeon), summing to 42 s.", "Together these used 6.9 vCPU-minutes."]}}